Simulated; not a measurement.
{"formula": "Pd5PtZn6", "space_group": "Immm", "property": "electric field gradients and quadrupole couplings", "method": {"name": "r²SCAN", "program": "our DFT code", "known_error": "These runs use's own PAW data, which differ from the ground state's."}, "notes": ["The gradients are for atoms at rest. Vzz is the tensor's principal value of largest size. A coupling is the size of eQVzz/h, for the isotope's tabulated quadrupole moment Q (Stone, IAEA, INDC(NDS)-0833, 2021). A site's number counts its element's sites in the structure's order.", "Spin–orbit coupling is left out, which can move the gradients at and beside Pt. In our tests it moved some heavy elements' by next to nothing, and Bi's in Bi₂Se₃ by over half.", "We haven't compared a gradient at Pt with measurement, so the known error doesn't cover it."], "caution": "Some of these results are doubtful; see the notes after them.", "structure": {"cell": {"a": 4.381, "b": 5.814, "c": 13.148}, "sites": [["Pd", "2a", 0, 0, 0], ["Pd", "4i", 0, 0, 0.3317], ["Pd", "4j", 0.5, 0, 0.1674], ["Pt", "2d", 0.5, 0, 0.5], ["Zn", "4h", 0, 0.2494, 0.5], ["Zn", "8l", 0, 0.2503, 0.1663]], "relaxed_in": "r²SCAN", "starting_structure": "a calculated one from the Alexandria database"}, "values": {"sites": {"Pd1": {"Vzz_1e21_V_per_m2": -3.36, "asymmetry": 0.16, "isotope": "105Pd", "quadrupole_coupling_size_MHz": 53.6, "highest_NQR_line_MHz": 16.0}, "Pd2": {"Vzz_1e21_V_per_m2": null}, "Pd3": {"Vzz_1e21_V_per_m2": -1.49, "asymmetry": 0.06, "isotope": "105Pd", "quadrupole_coupling_size_MHz": 23.8, "highest_NQR_line_MHz": 7.14}, "Pt": {"Vzz_1e21_V_per_m2": -6.96, "asymmetry": 0.06, "Vzz_axis": "along b (towards a neighbouring Pd)"}, "Zn1": {"Vzz_1e21_V_per_m2": -1.7, "asymmetry": 0.11, "isotope": "67Zn", "quadrupole_coupling_size_MHz": 5.03, "highest_NQR_line_MHz": 1.5}, "Zn2": {"Vzz_1e21_V_per_m2": -1.36, "asymmetry": 0.62, "isotope": "67Zn", "quadrupole_coupling_size_MHz": 4.0, "highest_NQR_line_MHz": 1.13}}}, "ground_state": {"method": "r²SCAN", "program": "our DFT code", "energy_above_hull_meV_per_atom": 9, "magnetic_order": "none"}, "notes_on_the_results": {"notes": ["In 10²¹ V/m², Vzz comes out as −0.88 (asymmetry 0.35) at Pd2. That isn't given as a value, since it changes much with the k-points.", "At Pt, a coarser mesh of k-points changes the gradient by 9%.", "By Löwdin's projections in our DFT code, Pt's d orbitals hold 9.36 electrons, and dxy + dx²−y² − (dxz + dyz)/2 − dz² is +0.03, with z along the axis of Vzz. These counts move charge from anions to cations, so they compare only between sites with like neighbours, and to about 0.03 electron. A positive imbalance makes Vzz more positive, but uneven p orbitals, which aren't counted, often outweigh it.", "The gradient at Pd1, Pd3 and Pt is what is left of large parts that cancel. In our repeats of gradients over 0.3 × 10²¹ V/m² that passed our other checks, our DFT code's and VASP's sizes differed by over a quarter at 3 of 36 sites of Pd.", "At Pd1, Pd3, Zn1 and Zn2, a coarser mesh of k-points may change the gradient by up to a quarter, or by 0.04 × 10²¹ V/m² where it is small."]}, "run_times": {"this_property": ["Our DFT code, r²SCAN single point with electric field gradients (12 atoms, 1,125 k-points): 92 s on 4 vCPUs (Intel Xeon).", "Our DFT code, r²SCAN single point with electric field gradients on a coarser k-mesh as a check (12 atoms, 540 k-points): 32 s on 4 vCPUs (Intel Xeon).", "Our DFT code, r²SCAN single point (12 atoms, 540 k-points): 52 s on 4 vCPUs (AMD EPYC).", "Together these used 12 vCPU-minutes."]}}